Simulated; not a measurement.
{"material": "amorphous As₃₀Ge₁₅Sb₁₃Te₄₂", "family": "selector and phase-change alloys", "design": {"base": "Te", "second": "Ge", "second_percent": 15, "third": "As", "third_percent": 30, "fourth": "Sb", "fourth_percent": 13}, "nominal_atomic_percent": {"As": 30.0, "Ge": 15.0, "Sb": 13.0, "Te": 42.0}, "method": "One cell of this glass, which learned potentials quenched from the melt and DFT then relaxed. One cell's values scatter about the glass's. The melts were cooled under a load, which was chosen to bring six trial glasses near their measured densities. So fast a quench leaves more disorder than a real glass has, and the composition may really crystallise or unmix. VASP then calculated the cells in r²SCAN+rVV10 at one k-point, without spin. A cell counts as relaxed if no force is over 0.15 eV/Å. A learned potential proposes how the ions follow a strain or a field, and directions in which it slides are pinned. That can leave one cell's modulus a fifth too high. The moduli are Voigt's averages, an upper bound. Neighbours are counted within 0.4 Å of the sum of their covalent radii but not across four-membered rings, and their means are over the atoms. The mean bond length averages each kind of bond's median. The formation energy is from the elements' crystals and molecules, whose runs had their own cutoff and k-meshes, with no correction. The electrons' responses are plain r²SCAN's. The spectrum is of independent electrons on a finer mesh, with the empty bands raised by HSE06's shift. Tauc's line is fitted where α is 100,000 to 400,000 per cm. The index is at 1550 nm, from that spectrum alone. The index leaves out the defects' absorption, below the Tauc gap or under 0.25 eV in r²SCAN. A nearly gapless cell's index can be a fifth from the others'.", "check_against_measurements": {"summary": "Against measurements on chalcogenide films and glasses, this method's mean error, and its root-mean-square error in a change, were: density 3% low and 4% (32 cases, and 1 with no value); Young's modulus 14% low and 20% (32 cases); index 7% high and 11% (18 cases); dielectric constant κ 4% high and 24% (8 cases, and 2 with no value); Tauc gap 22% low and 29% (27 cases). Over amorphous materials of all sorts, they were 1% high and 2% for 50 bond lengths, and 1% high and 13% for 53 coordination numbers. Between like materials the Tauc gap did no better than predicting no change. There were too few cases to judge dielectric constant κ. No formation energy or thermal conductivity was compared.", "properties": {"density": {"bar": "met", "least_change_taken_as_resolved": "10%"}, "Young's modulus": {"bar": "missed, with an error in a change of 20%, against a bar of 13% and 44% for predicting no change", "least_change_taken_as_resolved": "22%"}, "refractive index": {"bar": "missed, with an error in a change of 11%, against a bar of 3.5% and 22% for predicting no change", "least_change_taken_as_resolved": "13%"}, "mean bond length": {"bar": "missed, with an error in a change of 2.7% among films, against a bar of 2% and 22% for predicting no change", "least_change_taken_as_resolved": "4%"}, "mean coordination number": {"bar": "missed, with an error in a change of 13% (15% among films), against a bar of 10% and 69% for predicting no change", "least_change_taken_as_resolved": "17%"}}, "failed": {"Tauc gap, between like materials": "an error in a change of 29%, against a bar of 9% and 24% for predicting no change"}}, "atoms_in_the_cell": {"As": 31, "Ge": 15, "Sb": 13, "Te": 43}, "density_g_per_cm3": 5.354, "youngs_modulus_gpa": 22.29, "mean_coordination": 2.745, "mean_bond_length_angstrom": 2.652, "formation_energy_ev_per_atom": 0.067, "bulk_modulus_gpa": 16.744, "shear_modulus_gpa": 8.72, "failures": [], "structure_from_the_learned_potential": {"cubic_cell_side_angstrom": 14.667, "positions_angstrom": {"As": [[7.085, 12.783, 8.518], [5.175, 13.001, 11.835], [2.592, 9.465, 14.305], [7.267, 4.581, 10.095], [4.335, 9.106, 10.135], [12.42, 2.211, 13.676], [0.184, 3.177, 10.911], [2.689, 9.499, 3.157], [5.991, 10.828, 7.56], [2.591, 7.667, 1.448], [11.477, 12.273, 3.494], [6.319, 8.618, 8.694], [8.735, 1.97, 5.04], [14.504, 10.624, 1.403], [12.386, 3.277, 11.413], [9.953, 0.773, 1.591], [0.337, 4.929, 5.194], [2.785, 2.258, 6.722], [3.794, 11.035, 8.669], [0.278, 4.735, 9.029], [2.609, 5.679, 4.687], [1.91, 6.568, 9.478], [2.267, 11.222, 1.381], [4.989, 12.956, 14.283], [14.002, 14.532, 11.689], [0.552, 3.238, 7.0], [0.242, 9.637, 3.674], [9.253, 3.89, 11.418], [2.769, 13.037, 11.306], [0.515, 11.909, 4.696], [8.899, 3.834, 13.885]], "Ge": [[10.626, 13.061, 1.295], [4.882, 8.012, 6.75], [7.303, 13.621, 14.471], [13.829, 12.552, 2.757], [11.779, 8.846, 5.763], [6.465, 3.645, 13.978], [13.778, 12.371, 10.514], [9.988, 1.607, 13.937], [7.125, 5.324, 3.52], [10.09, 11.912, 12.666], [14.408, 5.166, 0.025], [2.415, 3.667, 12.124], [4.171, 5.685, 6.594], [9.503, 3.295, 6.989], [5.562, 10.556, 11.713]], "Sb": [[8.693, 9.016, 4.215], [9.128, 12.639, 6.722], [12.5, 5.762, 8.355], [8.612, 8.075, 13.126], [3.86, 0.668, 0.129], [13.135, 11.881, 6.446], [1.653, 0.163, 5.403], [5.111, 12.149, 4.997], [2.199, 6.441, 12.142], [3.385, 3.123, 4.244], [0.369, 0.917, 9.449], [11.035, 9.103, 10.277], [5.703, 6.904, 0.869]], "Te": [[6.544, 2.206, 9.231], [0.4, 1.972, 3.643], [3.833, 14.412, 3.582], [2.676, 9.457, 6.912], [5.912, 3.944, 5.633], [1.548, 3.31, 14.616], [14.176, 7.153, 6.479], [9.234, 3.701, 3.167], [14.077, 6.48, 12.48], [12.433, 12.973, 14.12], [5.414, 14.137, 6.974], [11.266, 9.277, 13.14], [0.009, 10.348, 11.856], [11.166, 0.858, 4.499], [9.082, 1.334, 8.678], [12.065, 3.51, 6.686], [8.071, 10.528, 11.013], [8.537, 5.55, 7.969], [12.701, 0.038, 6.683], [0.11, 6.899, 1.936], [5.398, 4.103, 1.701], [7.35, 0.714, 1.685], [10.265, 6.731, 5.024], [10.344, 6.249, 11.8], [13.828, 8.803, 9.672], [9.32, 9.804, 6.96], [3.117, 0.602, 9.973], [11.235, 12.04, 9.892], [3.893, 4.892, 9.062], [11.554, 9.657, 3.092], [11.777, 0.854, 10.518], [5.254, 9.637, 14.217], [5.864, 5.992, 12.871], [8.664, 14.569, 12.385], [8.515, 7.22, 1.313], [8.638, 11.481, 0.571], [5.02, 2.015, 12.553], [1.699, 13.863, 13.58], [0.529, 12.369, 8.309], [7.83, 12.402, 4.225], [14.007, 0.19, 1.55], [12.145, 4.157, 0.772], [5.811, 8.425, 4.377]]}}, "structure_relaxed_by_dft": {"cubic_cell_side_angstrom": 14.814, "positions_angstrom": {"As": [[7.192, 12.768, 8.578], [5.292, 12.978, 11.82], [2.413, 9.481, 14.565], [7.386, 4.722, 10.184], [4.291, 9.132, 10.127], [12.507, 2.195, 13.722], [0.27, 3.316, 11.108], [2.597, 9.539, 3.255], [6.047, 10.841, 7.566], [2.429, 7.667, 1.573], [11.502, 12.487, 3.454], [6.327, 8.671, 8.734], [8.855, 1.921, 5.163], [14.516, 10.66, 1.518], [12.549, 3.357, 11.491], [10.011, 0.881, 1.566], [0.282, 4.925, 5.262], [2.796, 2.319, 6.783], [3.822, 11.096, 8.654], [0.295, 4.803, 9.146], [2.544, 5.757, 4.775], [1.835, 6.73, 9.57], [2.165, 11.274, 1.471], [5.095, 13.105, 14.278], [14.175, 14.706, 11.814], [0.538, 3.255, 7.099], [0.173, 9.741, 3.817], [9.377, 4.014, 11.538], [2.885, 13.075, 11.2], [0.476, 12.066, 4.728], [8.966, 3.931, 13.982]], "Ge": [[10.682, 13.311, 1.263], [4.903, 8.038, 6.773], [7.404, 13.859, 14.502], [13.909, 12.691, 2.796], [11.885, 9.039, 5.548], [6.532, 3.65, 14.12], [14.034, 12.497, 10.691], [10.05, 1.71, 14.044], [7.271, 5.359, 3.608], [10.311, 12.03, 12.851], [14.536, 5.243, 0.043], [2.533, 3.97, 12.248], [4.091, 5.743, 6.701], [9.652, 3.208, 7.153], [5.467, 10.493, 11.842]], "Sb": [[8.744, 9.051, 4.085], [9.231, 12.68, 6.79], [12.643, 5.842, 8.515], [8.796, 8.265, 13.221], [3.734, 0.537, 14.706], [13.295, 11.987, 6.538], [1.811, 0.12, 5.526], [5.192, 12.382, 5.029], [2.058, 6.7, 12.235], [3.448, 3.247, 4.332], [0.502, 1.036, 9.668], [11.408, 9.254, 10.336], [5.599, 6.907, 0.895]], "Te": [[6.568, 2.383, 9.354], [0.313, 1.777, 3.758], [3.991, 14.706, 3.699], [2.73, 9.559, 6.839], [5.871, 4.019, 5.785], [1.781, 3.654, 14.797], [14.23, 7.136, 6.538], [9.452, 3.699, 3.381], [14.095, 6.527, 12.628], [12.464, 13.156, 14.21], [5.514, 14.208, 7.164], [11.455, 9.451, 13.282], [0.396, 10.791, 12.209], [11.33, 0.942, 4.616], [9.086, 1.332, 8.925], [12.208, 3.475, 6.918], [8.029, 10.363, 11.3], [8.711, 5.534, 8.027], [12.771, 14.789, 6.791], [14.707, 7.046, 1.943], [5.562, 4.084, 1.758], [7.412, 0.798, 1.6], [10.403, 6.86, 4.895], [10.425, 6.383, 11.831], [14.018, 8.787, 9.597], [9.484, 9.843, 6.966], [3.28, 0.682, 10.25], [11.504, 12.152, 10.096], [3.851, 5.029, 9.206], [11.493, 9.902, 2.866], [12.091, 0.987, 10.456], [5.066, 9.635, 14.347], [5.905, 6.045, 13.044], [8.799, 14.802, 12.47], [8.381, 7.187, 1.5], [8.706, 11.704, 0.545], [5.112, 1.946, 12.669], [1.713, 13.396, 13.544], [0.516, 12.545, 8.41], [7.925, 12.633, 4.299], [14.554, 0.11, 1.578], [12.335, 4.069, 0.771], [5.935, 8.138, 4.395]]}}, "run_times": ["melt and quench on a learned NEP in LAMMPS, and an anneal on PET-MAD-S 1.6, 6 runs (98 to 102 atoms): 833 to 956 s each on 4 vCPUs (AMD EPYC).", "r²SCAN+rVV10 relaxation in VASP, 6 runs (98 to 102 atoms): 695 to 1,031 s each on 16 vCPUs (AMD EPYC, Intel Xeon).", "r²SCAN response to a field in VASP, 4 runs (98 to 102 atoms): 1,683 to 10,048 s each on 16 vCPUs (AMD EPYC, Intel Xeon).", "r²SCAN+rVV10 force constants in VASP, 3 runs (98 to 102 atoms): 656 to 1,275 s each on 16 vCPUs (AMD EPYC).", "r²SCAN+rVV10 elastic constants in VASP, 6 runs (98 to 102 atoms): 609 to 1,446 s each on 16 vCPUs (AMD EPYC, Intel Xeon).", "HSE06 levels in VASP, 4 runs (98 to 102 atoms): 184 to 225 s each on 16 vCPUs (AMD EPYC, Intel Xeon).", "r²SCAN optical spectrum in VASP, 4 runs (98 to 102 atoms): 418 to 759 s each on 16 vCPUs (AMD EPYC, Intel Xeon)."]}